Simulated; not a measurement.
{"formula": "Nb3Fe7CoAl", "space_group": "P3m1", "property": "electric field gradients and quadrupole couplings", "method": {"name": "r²SCAN", "program": "dft", "known_error": "In our tests on 74 crystals, none a known magnet or with a U, 83 quadrupole couplings lay typically 10% from the measured ones, but small ones can be far off, and in four salts with nearly degenerate d orbitals Fe's Mössbauer splittings were mostly 1.6 to 3 times too large."}, "notes": ["The gradients are for atoms at rest. Vzz is the tensor's principal value of largest size. A coupling is the size of eQVzz/h, for the isotope's tabulated quadrupole moment Q (Stone, IAEA, INDC(NDS)-0833, 2021). A site's number counts its element's sites in the structure's order.", "The gradients are those of the magnetic state, whose order, uneven filling of the orbitals or slight distortion can give a site a gradient or an asymmetry that the structure's symmetry forbids. Where it makes a site's atoms differ, the largest is given. An NQR line leaves out the hyperfine field of that order, which would split it.", "The remaining notes are on the crystal's structure and ground state.", "r²SCAN puts the magnetic metals Cr, Fe and Co too low in energy beside many of their compounds, so one that has been made can seem unstable, most of all where that element is among its competing phases.", "r²SCAN can give a metal moments that are too large, or that the real one lacks, and can choose the wrong order."], "structure": {"cell": {"a": 4.851, "c": 7.863}, "sites": [["Nb", "1a", 0, 0, 0], ["Nb", "1a", 0, 0, 0.3849], ["Nb", "1b", "1/3", "2/3", 0.5056], ["Fe", "1c", "2/3", "1/3", 0.4416], ["Fe", "3d", 0.4971, 0.5029, 0.1897], ["Fe", "3d", 0.8349, 0.1651, 0.6955], ["Co", "1c", "2/3", "1/3", 0.9428], ["Al", "1b", "1/3", "2/3", 0.8817]], "relaxed_in": "r²SCAN", "starting_structure": "a calculated one, made by putting other elements into a structure from the Materials Project or the Crystallography Open Database and relaxing it with the learned potential PET-OMat"}, "values": {"sites": {"Nb1": {"Vzz_1e21_V_per_m2": -4.76, "asymmetry": 0.0, "isotope": "93Nb", "quadrupole_coupling_size_MHz": 36.8, "highest_NQR_line_MHz": 6.13}, "Nb2": {"Vzz_1e21_V_per_m2": 1.29, "asymmetry": 0.0, "isotope": "93Nb", "quadrupole_coupling_size_MHz": 10.0, "highest_NQR_line_MHz": 1.67}, "Nb3": {"Vzz_1e21_V_per_m2": 2.43, "asymmetry": 0.0, "isotope": "93Nb", "quadrupole_coupling_size_MHz": 18.8, "highest_NQR_line_MHz": 3.13}, "Fe1": {"Vzz_1e21_V_per_m2": -5.27, "asymmetry": 0.0}, "Fe2": {"Vzz_1e21_V_per_m2": -4.81, "asymmetry": 0.17}, "Fe3": {"Vzz_1e21_V_per_m2": -5.84, "asymmetry": 0.43}, "Co": {"Vzz_1e21_V_per_m2": -7.86, "asymmetry": 0.0, "isotope": "59Co", "quadrupole_coupling_size_MHz": 79.8, "highest_NQR_line_MHz": 17.1}, "Al": {"Vzz_1e21_V_per_m2": -0.17, "asymmetry": 0.0, "Vzz_axis": "along c (towards a neighbouring Nb)", "isotope": "27Al", "quadrupole_coupling_size_MHz": 0.62, "highest_NQR_line_MHz": 0.186}}}, "ground_state": {"method": "r²SCAN", "program": "dft", "energy_above_hull_meV_per_atom": 64, "magnetic_order": "ferrimagnetic"}, "notes_on_the_results": {"notes": ["By Löwdin's projections, Al's p orbital along the axis of Vzz holds 0.92 electrons, and the two across it 0.92 each on average. These counts move charge from anions to cations, so they compare only between sites with like neighbours, and to about 0.03 electron. In our tests an imbalance of under 0.2 electron followed the gradient poorly.", "At Nb1, Nb2, Nb3, Fe1, Fe2, Fe3 and Co, a coarser mesh of k-points may change the gradient by up to a quarter, or by 0.04 × 10²¹ V/m² where it is small."]}, "run_times": {"this_property": ["r²SCAN single point with electric field gradients, 2 runs (12 atoms, spin-polarised): 80 s (700 k-points) and 1.7 min (1,352 k-points) on 16 vCPUs (AMD EPYC).", "r²SCAN single point (12 atoms, 800 k-points, spin-polarised): 71 s on 16 vCPUs (AMD EPYC).", "Together these used 68 vCPU-minutes."]}}